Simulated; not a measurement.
{"formula": "Ag2WO4", "space_group": "Pnnm", "property": "a calculation that gave no result", "of": "the optical frequencies, with the atoms that move in each", "method": {"name": "lattice dynamics at Γ, starting from the crystal as relaxed in optB88-vdW", "program": "VASP 6.6.1", "in_general": "The harmonic frequencies at the zone centre of the primitive cell are calculated in the ground state's own method and magnetic order, for a metal or an insulator. They leave out the longitudinal shift, anharmonicity and the rest of the zone, so they can't show that a crystal is stable. Against 15 or more crystals' measurements, r²SCAN's and HSE06's highest frequency was typically 2 or 3% off, more if soft. Our DFT code gives the force constants, or VASP the forces on displaced atoms, from which our own scripts take them. The scripts impose the crystal's symmetry and the acoustic sum rule, and find the modes."}, "notes": ["Its times may leave out other runs that it had begun."], "structure": {"cell": {"a": 6.247, "b": 10.139, "c": 12.111}, "sites": [["Ag", "2a", 0, 0, 0], ["Ag", "2c", 0, 0.5, 0], ["Ag", "4e", 0, 0, 0.2754], ["Ag", "8h", 0.0166, 0.2465, 0.1437], ["W", "4f", 0, 0.5, 0.3556], ["W", "4g", 0.4815, 0.7234, 0], ["O", "4g", 0.3049, 0.396, 0], ["O", "4g", 0.3386, 0.9174, 0], ["O", "8h", 0.1599, 0.6573, 0.3886], ["O", "8h", 0.1871, 0.4251, 0.2618], ["O", "8h", 0.1896, 0.1749, 0.3857]], "relaxed_in": "optB88-vdW", "starting_structure": "a calculated one from the Materials Project"}, "notes_on_the_results": {"notes": ["It was stopped before it finished."]}, "run_times": {"this_calculation": ["VASP, optB88-vdW forces in one displaced cell for Γ phonons, 72 runs (56 atoms, 45 k-points): 61 min to 1.8 h each on 16 vCPUs, summing to 104 h."]}}